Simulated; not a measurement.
{"formula": "ScAsO4", "space_group": "I4_1/amd", "property": "surface energy and band edges", "of": {"face": "(1 0 1)", "termination": "Sc, with 2 O at 0.30 Å beneath it as cut"}, "method": {"name": "r²SCAN on a slab, with HSE06 for the band edges that are marked so", "program": "dft", "known_error": "In our tests on ten faces, ionisation energies were on average 0.4 eV off in HSE06 and 0.8 in r²SCAN, and up to 1.1 and 1.7 too low (MgO), and seven faces' affinities 0.3 and 0.4 eV off on average, and up to 0.9 and 1.2; the surface energy is untested."}, "notes": ["The band edges are the crystal's own, and leave out the face's states in the gap.", "The cut breaks 19.6 Sc–O (2.15 to 2.31 Å) bonds per nm², for the two new faces together.", "The slab is bare and stoichiometric. A learned potential (PET-OMat) chose its cut and starting positions, from which r²SCAN relaxed it, with its middle held. A reconstruction may have been missed.", "The remaining notes are on the crystal's structure and ground state.", "The gap in r²SCAN is typically 20 to 30% too narrow, by our tests."], "values": {"surface_energy_J_per_m2": 0.99, "ionisation_energy_eV": 6.93, "electron_affinity_eV": 2.23, "ionisation_energy_hse06_eV": 7.76, "electron_affinity_hse06_eV": 1.75, "gap_at_face_eV": 4.19, "filled_surface_states_above_valence_top_eV": 0.51, "tensile_surface_stress_averaged_over_directions_N_per_m": 0.3, "outer_atoms_move_out_from_slab_middle_A": {"Sc": -0.39}}, "structure": {"origin_choice": 2, "cell": {"a": 6.725, "c": 6.119}, "sites": [["Sc", "4a", 0, 0.75, 0.125], ["As", "4b", 0, 0.25, 0.375], ["O", "16h", 0, 0.0631, 0.1918]], "relaxed_in": "r²SCAN", "starting_structure": "a calculated one from the Materials Project", "slab": {"atoms": 60, "thickness_A": 22.6, "surface_cell": {"a": 5.65, "b": 5.65, "gamma": 107.0}}}, "ground_state": {"method": "r²SCAN", "program": "dft", "energy_above_hull_meV_per_atom": 0, "magnetic_order": "none"}, "run_times": {"this_property": ["The learned potential PET-OMat, first guess at the structure, which DFT may not use (12 atoms): 13 s on 4 vCPUs (AMD EPYC).", "The learned potential PET-OMat, screening and relaxations of candidate slabs, 3 runs (at most 128 atoms): from 92 s (1 face) to 6.9 min (13 faces) on 16 vCPUs (AMD EPYC), summing to 10 min.", "r²SCAN relaxation in a fixed cell (48 atoms, 9 k-points, cell with vacuum, 5 steps): 34 s on 4 vCPUs (Intel Xeon Platinum 8488C).", "r²SCAN relaxation in a fixed cell, 5 runs (9 k-points, cell with vacuum): from 11 s (36 atoms, 6 steps) to 21 s (72 atoms, 4 steps) on 16 vCPUs (AMD EPYC), summing to 81 s.", "r²SCAN single point, 7 runs: from 6 s (12 atoms, 96 k-points) to 41 s (48 atoms, 12 k-points, cell with vacuum) on 4 vCPUs, summing to 2.1 min.", "r²SCAN single point, 5 runs (cell with vacuum): from 9 s (36 atoms, 16 k-points) to 33 s (60 atoms, 16 k-points) on 16 vCPUs (AMD EPYC), summing to 87 s.", "r²SCAN single point with band energies, 3 runs (cell with vacuum): from 32 s (60 atoms, 16 k-points, bands at 24 k-points) to 52 s (60 atoms, 16 k-points, bands at 38 k-points) on 16 vCPUs (AMD EPYC), summing to 2.1 min.", "r²SCAN single point with band energies, 2 runs (12 atoms, bands at 1 k-point): 6 s (32 k-points) and 6 s (45 k-points) on 4 vCPUs (AMD EPYC).", "HSE06 single point with band energies (12 atoms, 32 k-points, bands at 1 k-point): 16 s on 16 vCPUs (Intel Xeon).", "HSE06 single point, 3 runs (cell with vacuum): from 3.5 min to 4.0 min (both of those: 36 atoms, 9 k-points) on 16 vCPUs (AMD EPYC), summing to 11 min.", "Together these used 7.4 vCPU-hours.", "These runs were for 3 cuts of its faces together."]}}